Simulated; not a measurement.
{"formula": "PrPdIn", "space_group": "P-62m", "property": "phonon-limited electrical resistivity", "method": {"name": "Harmonic phonons and their coupling to the electrons by linear response in r²SCAN, without spin–orbit coupling, and then the Boltzmann equation, whose result our own script scales to the converged plasma energy", "program": "our DFT code", "known_error": "In our tests it gave 0.35 to 1.6 times the measured resistivities of 37 compounds, and typically 0.85 times, but no crystal in those tests has 4f moments."}, "notes": ["The mesh of phonons stands for a supercell 12 Å wide. The electrons' smearing of 0.4 eV, with which the phonons were calculated, can hide a weak charge-density wave. For the sums over the Fermi surface, the phonons and their coupling were interpolated onto a much denser mesh.", "The resistivity that is given without an axis is the inverse of the conductivity's mean over directions, the mean free path is a mean too, and the plasma energy a root mean square.", "In our tests on 20 superconductors, λ in r²SCAN was typically 1.5 times the value inferred from experiment.", "The remaining notes are on the crystal's structure and ground state.", "Pr is calculated as trivalent, with its 4f electrons held in the core, so their moment and levels are left out. Its PAW file is pslibrary's, regenerated with an added f projector that was set by agreement with VASP."], "caution": "Some of these results are doubtful; see the notes after them.", "structure": {"cell": {"a": 7.754, "c": 4.077}, "sites": [["Pr", "3f", 0.4136, 0, 0], ["Pd", "1a", 0, 0, 0], ["Pd", "2d", "1/3", "2/3", 0.5], ["In", "3g", 0.7516, 0, 0.5]], "relaxed_in": "r²SCAN", "starting_structure": "a calculated one from the Materials Project"}, "values": {"resistivity_300K_microohm_cm": 76, "resistivity_by_axis_300K_microohm_cm": {"a": 100, "c": 49}, "resistivity_rise_300K_percent_per_K": 0.34, "resistivity_77K_microohm_cm": 16, "resistivity_of_8nm_wire_along_best_of_three_axes_300K_microohm_cm": 57, "current_weighted_mean_free_path_300K_nm": 3.0, "drude_lifetime_300K_fs": 5.3, "electronic_thermal_conductivity_by_wiedemann_franz_300K_W_per_m_K": 9.7, "plasma_energy_eV": 3.5, "plasma_energy_by_axis_eV": {"a": 3.0, "c": 4.4}, "root_mean_square_fermi_speed_1e6_m_per_s": 0.31, "states_of_both_spins_at_fermi_level_per_eV_per_atom": 1.16, "electron_phonon_coupling_lambda": 1.11, "transport_electron_phonon_coupling": 0.96, "phonon_energy_below_which_half_of_the_transport_coupling_lies_meV": 11, "phonon_energy_below_which_half_of_the_resistivity_at_77K_lies_meV": 10}, "ground_state": {"method": "r²SCAN", "program": "our DFT code", "energy_above_hull_meV_per_atom": 0, "magnetic_order_without_4f_moments": "none"}, "notes_on_the_results": {"notes": ["The density of states is averaged over much less than 0.1 eV, and a mean over that range differs from it.", "In μΩ cm, the resistivity is 1207 times the transport coupling, λ_tr, over the square of the plasma energy in eV, times 0.98 for how fully 300 K excites the phonons, and times 0.81 for the rest: the current favours the states that scatter least, and the bands change within kT of the Fermi level. The rise with temperature and the value at 77 K are by Ziman's formula, which at 77 K lay 10 to 80% above the full Boltzmann equation in our tests.", "The wire is a square one along c, the best of three directions at right angles, whose walls scatter every electron diffusely. Wires in other directions may differ: in our two tests on cubic metals, they gave up to 7% more in NiAl, and about twice as much in ReO₃.", "The mean free path isn't scaled to the converged plasma energy, and its convergence with the mesh for the Fermi surface wasn't checked. With an eighth of the points on the mesh for the Fermi surface, the resistivity comes out within 1%, and the wire's differs by 1%. The density of states on the mesh for the Fermi surface is 5% above the converged one, so λ is probably about as much too high. The figure that is given for the states at the Fermi level is the converged one, and not the mesh's. The phonons' own mesh wasn't refined. At q = (0, 0, 0.5) and q = (0.5, 0, 0.5) in the reciprocal axes of the cell that is given, where a distortion would double the primitive cell, the phonons are merely interpolated, so an instability there could be missed.", "The Fermi level lies on a narrow peak, where the density of states is 71% above its mean over about 0.2 eV either way. The smeared phonons don't feel that peak, and scattering would wash it out, so λ may be too high. Spin fluctuations are left out, and if they are strong here they would add to the resistivity. The 4f moments of Pr, which would scatter the carriers too, are left out.", "The remaining notes are on the crystal's structure and ground state.", "Learned potentials relaxed some other structures of this formula and put them higher, and DFT didn't calculate them, so one may still be lower."]}, "run_times": {"this_property": ["Our DFT code, r²SCAN single point, 2 runs (9 atoms): 9 s (54 k-points) and 20 s (588 k-points) on 4 vCPUs (Intel Xeon).", "Our DFT code, r²SCAN relaxation (9 atoms, 225 k-points, 5 steps): 24 s on 4 vCPUs (Intel Xeon).", "Our DFT code, r²SCAN relaxation (9 atoms, 588 k-points, 6 steps): 16 s on 16 vCPUs (AMD EPYC).", "Our DFT code, r²SCAN DFPT electron–phonon coupling with its ground state, Boltzmann resistivity and Eliashberg equations (9 atoms, 324 k-points, 12-point q-mesh, 6,144-point fine k- and q-mesh): 11 min on 60 vCPUs (Intel Xeon).", "Together these used 11 vCPU-hours."]}}